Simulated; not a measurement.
{"series": "The I1 stacking fault on (0 0 0 1) in hcp crystals", "what_changes": "the crystal", "about": "These values are gathered from the members' own records, and the series may have further members that aren't given here. A pair of members is compared in the methods that have both. The methods disagree on it if two put it in opposite orders, each by more than any stated margin, and it's otherwise too close to tell if one is within that margin. Signs are counted likewise. A percentage is null where the mean size is within the margin. Agreement between methods doesn't show that they're right.", "quantities": [{"quantity": "the fault's energy, in mJ/m²", "methods_and_checks": [{"for": ["Be", "Mg", "Sc", "Ti", "Zn", "Y", "Zr", "Ru", "Cd", "Hf", "Re", "Os"], "about": "r²SCAN relaxed a member in the DFT code, with plane waves and PAW, and any other functional is a single point on that structure, scaled to its own volume but for HSE06 and TASK. Against measured intrinsic faults in eight fcc metals, three of them from compilations, the median error was 7% (11 mJ/m²) in r²SCAN, 9% in PBEsol and 21% in RPBE. Other stackings weren't checked, nor any hcp metal but Co."}, {"for": ["Co"], "about": "Against measured intrinsic faults in eight fcc metals, three of them from compilations, the median error was 7% (11 mJ/m²) in r²SCAN, 9% in PBEsol and 21% in RPBE. Other stackings weren't checked, nor any hcp metal but Co."}], "members": [{"member": "Be", "r2SCAN": 240.0, "PBEsol": 229.0, "RPBE": 230.0, "LDA": 230.0}, {"member": "Mg", "r2SCAN": 25.3, "PBEsol": 17.9, "RPBE": 16.6, "LDA": 18.5}, {"member": "Sc", "r2SCAN": 90.8, "PBEsol": 77.9, "RPBE": 78.1, "LDA": 64.8}, {"member": "Ti", "r2SCAN": 186.0, "PBEsol": 181.0, "RPBE": 161.0, "LDA": 194.0}, {"member": "Co"}, {"member": "Zn", "r2SCAN": 55.0, "PBEsol": 57.8, "RPBE": 41.8, "LDA": 59.0}, {"member": "Y", "r2SCAN": 63.6, "PBEsol": 16.1, "RPBE": 45.5, "LDA": -9.2}, {"member": "Zr", "r2SCAN": 175.0, "PBEsol": 157.0, "RPBE": 150.0, "LDA": 151.0}, {"member": "Ru", "r2SCAN": 353.0, "PBEsol": 348.0, "RPBE": 311.0, "LDA": 359.0}, {"member": "Cd", "r2SCAN": 27.8, "PBEsol": 32.7, "RPBE": 13.0, "LDA": 34.2}, {"member": "Hf", "r2SCAN": 201.0, "PBEsol": 190.0, "RPBE": 169.0, "LDA": 202.0}, {"member": "Re", "r2SCAN": 44.3, "PBEsol": 62.6, "RPBE": 52.3, "LDA": 70.0}, {"member": "Os", "r2SCAN": 426.0, "PBEsol": 410.0, "RPBE": 379.0, "LDA": 417.0}]}]}